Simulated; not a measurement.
{"series": "Loss of allyl from Zn(allyl)Z as a radical, in the gas", "what_changes": "the ligand Z, which stays", "about": "These values are gathered from the members' own records, and the series may have further members that aren't given here. A pair of members is compared in the methods that have both. The methods disagree on it if two put it in opposite orders, each by more than any stated margin, and it's otherwise too close to tell if one is within that margin. Signs are counted likewise. A percentage is null where the mean size is within the margin. Agreement between methods doesn't show that they're right.", "quantities": [{"quantity": "the reaction's enthalpy at 298 K, in kJ/mol", "methods_and_checks": ["Single points, in Gaussian bases, on PBE0-D3(BJ) structures, with shared vibrational and spin–orbit terms. CCSD(T) is in a triple-zeta basis, with MP2's correction to quadruple zeta. A member may never have been made. The check that follows covers only the members that are marked as within it. On 36 measured main-group bond enthalpies (nearly all to H, halogens or alkyls, and none of them to Ga or In), ωB97M-V is off by a mean of 10 kJ/mol (3.1%), and passes the marks that were set beforehand."], "members": [{"member": "Zn(allyl)2 (Z = allyl, allyl)", "note": "The DFT code warned of allyl in CCSD(T) (reference not lowest), so that method's value is less sure.", "ωB97M-V": 230.5, "PBE0-D3(BJ)": 213.6, "r²SCAN-D4": 200.4, "ωB97M(2)": 240.1, "CCSD(T)": 246.5}, {"member": "Zn(allyl)Me (Z = Me)", "note": "The DFT code warned of allyl in CCSD(T) (reference not lowest), so that method's value is less sure.", "ωB97M-V": 239.3, "PBE0-D3(BJ)": 225.5, "r²SCAN-D4": 214.3, "ωB97M(2)": 247.4, "CCSD(T)": 254.7}, {"member": "Zn(allyl)Cl (Z = Cl)", "note": "The DFT code warned of allyl in CCSD(T) (reference not lowest), so that method's value is less sure.", "ωB97M-V": 241.7, "PBE0-D3(BJ)": 228.1, "r²SCAN-D4": 217.4, "ωB97M(2)": 248.2, "CCSD(T)": 258.9}], "agreement": {"margin": 4.0, "all methods": {"on_each_member's_sign": {"agree": 3, "disagree": 0}, "on_each_pair's_order": {"agree": 2, "disagree": 0, "too_close_to_tell": 1}}, "PBE0-D3(BJ) against ωB97M-V": {"on_each_member's_sign": {"agree": 3, "disagree": 0}, "on_each_pair's_order": {"agree": 2, "disagree": 0, "too_close_to_tell": 1}, "mean_difference": -14.8, "mean_absolute_difference_as_percent_of_the_mean_size": 6.2, "mean_absolute_difference_in_changes_between_members_as_percent_of_their_mean_size": 29.5}, "r²SCAN-D4 against ωB97M-V": {"on_each_member's_sign": {"agree": 3, "disagree": 0}, "on_each_pair's_order": {"agree": 2, "disagree": 0, "too_close_to_tell": 1}, "mean_difference": -26.5, "mean_absolute_difference_as_percent_of_the_mean_size": 11.2, "mean_absolute_difference_in_changes_between_members_as_percent_of_their_mean_size": 51.8}, "ωB97M(2) against ωB97M-V": {"on_each_member's_sign": {"agree": 3, "disagree": 0}, "on_each_pair's_order": {"agree": 2, "disagree": 0, "too_close_to_tell": 1}, "mean_difference": 8.07, "mean_absolute_difference_as_percent_of_the_mean_size": 3.4, "mean_absolute_difference_in_changes_between_members_as_percent_of_their_mean_size": 27.7}, "CCSD(T) against ωB97M-V": {"on_each_member's_sign": {"agree": 3, "disagree": 0}, "on_each_pair's_order": {"agree": 2, "disagree": 0, "too_close_to_tell": 1}, "mean_difference": 16.2, "mean_absolute_difference_as_percent_of_the_mean_size": 6.8, "mean_absolute_difference_in_changes_between_members_as_percent_of_their_mean_size": 16.1}}}]}